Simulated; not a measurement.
{"film": "RuSi", "face": "CsCl-type RuSi(110)", "precursor": "Ru(Me-amd)2(CO)2", "co_reactants": ["SiH3Cl"], "abbreviations": {"HMe-amd": "N,N'-dimethylacetamidine, C4H10N2", "Me-amd": "N,N'-dimethylacetamidinate, C4H9N2"}, "about": "A calculated cycle of thermal atomic layer deposition (ALD), in growth on one face of the film itself, so it says nothing of nucleation on another material. Its values are calculated, and use a measurement only where they say so. The precursor and the process may never have been tried, and volatility wasn't calculated. * marks an adsorbed species, (g) a gas and (s) a solid. Formulas show which atoms are joined, and no multiple bonds.", "caveat": "In rev-vdW-DF2's tests of this slab with Cl, CO and an adatom, a finer k-mesh than the energies' moved an energy of adsorption by up to 0.03 eV (1.5%), a wider cell (where the site was the same) by 0.02 eV (1.1%), and more held layers by 0.04 eV (2.2%), where the percentages are of those energies' mean size. The film is taken to be this form of the crystal, though it may grow in another, or be amorphous.", "series": ["Thermal ALD on CsCl-type RuSi(110) with SiH3Cl, in which the metal's precursor changes", "Thermal ALD on CsCl-type RuSi(110) from Ru(Me-amd)2(CO)2, in which the co-reactant changes", "Thermal ALD from Ru(Me-amd)2(CO)2 and SiH3Cl, in which the film or its face changes"], "conditions": "Ru(Me-amd)2(CO)2 at 10 Pa for 2 s, then SiH3Cl at 100 Pa for 10 s, each followed by 5 s in vacuum.", "method": {"slab": "The slab was cut from the crystal at rev-vdW-DF2's lattice (a = 2.931 Å), and is 6.3 Å thick, with its lowest 50% of atoms held and Ru and Si outermost. In rev-vdW-DF2 it had the lowest surface energy of 8 endings of 5 low-index faces that aren't polar, each in its smallest cell, at chemical potentials midway between those of the film's equilibria with its two neighbouring solids.", "dft": "Plane-wave PAW DFT in our DFT code. Each adsorbed fragment and each step was calculated alone on a slab about 11 to 14 Å wide. Learned potentials proposed poses and paths, and rev-vdW-DF2 gave the structures and the adsorbates' harmonic vibrations. r²SCAN+rVV10, optB88-vdW and RPBE are single points on those. optB88-vdW is close kin to rev-vdW-DF2, so their agreement shows little. RPBE has no dispersion, and can leave a molecule unbound on those structures, which acts as a false barrier to its landing, so its kinetics means little for bulky precursors.", "network": "The steps were listed by rule: the loss of each ligand, the scissions of small fragments, chosen transfers of H and of ligands, and the ways to volatile products. A step outside that list may be faster. A metal complex or silane that any of our cycles doses is taken only in the pose in which it lands, even where a step makes it on the face. Some have a form that is lower by 0.2 to about 2 eV, so such a step can be far too slow. A larger ligand breaks down only by the one or two routes that a rough search with the learned potential PET-MAD found easiest, and takes H in one order. That choice matters: for one Ru precursor, adding other cycles' carbon fragments cut the growth 7 to 600 times, and the precursor's own deposition thousands of times.", "rates": "Harmonic transition-state theory, on the adsorbates' own modes less a saddle's lowest, with those under 50 cm⁻¹ raised to that, and ideal gases with their full entropy. There's no tunnelling, and equivalent paths count once. Diffusion and a molecule's landing in its adsorbed state are assumed to have no barrier. An atom joins or leaves a solid, with no barrier, as a bare adatom. On a flat face a lone one usually lies well above the solid, so the last ligand may leave more easily at a real step or island. A metal atom can also do so with one of the face's O, as at a kink, and in a further run with one halogen. Either can give etching, which may or may not be real. Where DFT's layers of a compound film's own elements, or of Al or Zn, gather into islands, atoms also pass straight between those and the solids, which can speed etching as well as growth, though a step's values are a lone adatom's. Other atoms first have to leave theirs.", "simulation": "Our own mean-field rate equations, with 15 sites a nm² and nothing fitted to measurements, ran from the clean face for up to 100 cycles. Residues can go on building up for thousands, so even a growth that isn't marked as still changing may later fall, or stop. By-products never return, one with a metal, Si or B but no C or H leaves no faster than its vapour pressure in that functional allows (where it isn't also a reactant, and the calculated solids and 100 Pa of O2 can make it up; RPBE's is often many powers of ten above the others', and can give false etching), and the face keeps its structure. In a cycle, residues stay on top and block the face, and a solid that their chemical potentials favour is only noted. The precursor was also run by itself, on the steps that all its cycles on this face share, and once more with its metal's carbides, nitrides, oxides and phosphides free to grow and one atomic layer of the film within reach. Any carbon of its own can also become graphite, with no barrier, in a third such run, and in no other. In those three its own O, and its N except on a nitride, are crowded as its other fragments are. No other solid has a surface of its own, so the model can miss the growth of an oxide that ends a real window. The cycles ended sooner only where they repeated exactly, or were very slow to integrate. Any others are marked as still changing if their deposit varied by over 5% plus 0.005 atoms a nm² in the last 30, unless they swing. A swing's mean can depend on the time steps. The metal and each calculated compound of the film's two elements can grow, with no barrier to nucleation or to mixing, though a bare metal atom reaches a compound only through its pure solid, and one atomic layer of the earlier film can react in each cycle, or in the whole of a reactant's run by itself. Many windows rest on that depth. Si or B that nothing takes up stays adsorbed, so its dose limits itself by assumption. Bare foreign adatoms that are under 1e-20 a site name no solid, unless the face also holds islands of them, or bare carbon chains. A gas whose solids weren't calculated is assumed to have another halide's vapour pressure: RuCl3 takes RuI3's. In rev-vdW-DF2 at 300 °C, 37 pairs of one metal's like chlorides, bromides and iodides, of which at least one was under 100 Pa, differed by a mean 0.8 powers of ten (6% of the free energy of vaporisation), and Mo's and Rh's fluorides by up to 4.", "crowding": "A fragment's binding weakens as in DFT's layers of it, or of one with the same two or more atoms other than H, and steeply beyond the densest, which a small cell can make too sharp for a large ligand. Any other, and NH3, is raised by the layer's spreading pressure times its van der Waals footprint, and if it's volatile by at most its binding. Any attraction in DFT's layers is left out, unless single atoms gather into islands. A gas with a calculated vapour pressure counts as volatile above 1e-4 Pa, a sharp switch that can itself start or stop the growth. Only this cycle's own layers lend their curves, so another cycle on this face may crowd the same fragment differently. A molecule that may lie on top of the layer takes almost no room, so one that evaporates slowly can pile up past a layer. A metal complex's saddle is raised as its reactants are, and any other by the mean of its two sides. There are no hydrogen bonds between unlike species, so NH3 and H2O are hindered too much. In 5678 of our rev-vdW-DF2 calculations of a fragment or a saddle in a layer of another, made after this rule was chosen, the mean rise was 0.52 eV, and 0.80 eV by this rule, whose mean error was 0.50 eV (77% of the rises' mean size). 40% of those layers were of O, CO, Cl or F, and 75% on pure metals. A full layer can jam, since a step's products need their whole size in it, which can give a false lack of growth. Growth can be very sensitive to those sizes: making one residue 7% smaller cut one cycle's a hundredfold, and giving fragments that differ only in H their own sizes, in place of one, moved some onsets by over 200 K, in several functionals alike. The model also assumes that H crowds only H, that bare metal atoms crowd only each other, that a co-reactant's own O, N, halogen, Si, B, Al or Zn species crowd only each other (but for O beside a halide or oxide precursor), and that all the rest crowd each other. In DFT's layers those groups do crowd each other. The assumption stands in for a real layer's defects and for reactions on top of it, so the groups' amounts can add up to more than a real face holds. One further run has a single group. Where a layer was calculated in two cells, and its lone fragment binds more strongly in the wider one than in the narrower, that gain is left out, as is any smaller repulsion."}, "checks_against_measurements": ["This model missed our pass mark against published processes (70% of each outcome right, and temperatures within 50 K, better than guessing their median and 75% in order). So did an earlier version, whose cases guided its changes. It ran at its own doses, on flat faces, and is fitted to no case, but wasn't built blind to any. Growth counted, self-limited or not, at any temperature that the paper tried, unless one foreign solid stayed favoured. The figures are rev-vdW-DF2's. Its new cases are too few for a pass. Of 6 processes that grew the metal, it grew it in 3, but all of those are just old cases with one more dose. In 6 that grew an oxide or a nitride, it grew no metal, but nothing else either. For 7 precursors, its temperatures of decomposition were a mean 219 K from the published ones (42% of the absolute temperature; +162 K with its sign), or 120 K (23%; +40 K) if their carbon can become graphite, against 85 K for guessing their median. Many of the published ones are only upper bounds, and one is disputed. On the old cases, which are no test of the changes, it grew the metal in 19 of the 24 that did (RPBE in 4, and rev-vdW-DF2 in 2 if every adsorbate crowds every other), and wrongly in 3 of the 11 that didn't. It was off by 78 K (16%; +58 K) in 18 lowest reported temperatures of growth, against 47 K for guessing, and by 267 K (50%; +255 K) in 8 of decomposition, or 126 K (24%; +37 K) with graphite, against 86 K. Temperatures outside 50 to 650 °C count as those ends, and without graphite 9 of the 15 precursors didn't decompose below 650 °C. Most of the processes that grew the metal burn the ligands of Ru, Rh or Ir, and none confirms the model's growth from a chloride, or of a silicide or an aluminide.", "Against the tabulated enthalpies of 26 whole reactions of 12 precursors (halides, carbonyls and RuO₄), for each molecule of precursor, the mean absolute error was 1.57 eV (47% of the mean size) in rev-vdW-DF2, 1.59 (47%) in r²SCAN+rVV10, 1.94 (57%) in optB88-vdW and 1.76 (52%) in RPBE. Every one was too far uphill in every method, so the methods' spread doesn't show this error. VASP repeated three of them in all but RPBE, and was a further 0.05 to 0.36 eV uphill (2% to 13% of the error). In rev-vdW-DF2, 93 differences between them of over 0.3 eV (5.1 on average) were 15% off, and 95% had the right sign. So rev-vdW-DF2 missed our pass mark (0.5 eV and 15%). For 3 that burn two precursors' ligands, the mean absolute error was 5.53 eV (8.9% of the mean size) in rev-vdW-DF2, 4.46 (7.1%) in r²SCAN+rVV10, 5.67 (9.1%) in optB88-vdW and 4.88 (7.8%) in RPBE. So rev-vdW-DF2 missed our pass mark (the same).", "Against 15 barriers of small molecules on Ru, Rh, Ir and NiAl, derived from measurements (three are those of functionals that match molecular beams, one of them RPBE), the mean absolute error was 0.41 eV (46% of the mean size) in rev-vdW-DF2, 0.50 (55%) in r²SCAN+rVV10, 0.35 (39%) in optB88-vdW and 0.16 (18%) in RPBE. On average rev-vdW-DF2 put the 7 from the gas 0.56 eV (77%) too low, the 5 splittings on the surface 0.29 eV (31%) too low and the 3 recombinations 0.28 eV (22%) too high. In rev-vdW-DF2, 29 differences between them of over 0.2 eV (0.87 on average) were 58% off, and 86% had the right sign. So rev-vdW-DF2 missed our pass mark (0.2 eV and 25%, with differences under 50% off and 85% right in sign). RPBE met it. Trends between faces are barely tested. No measured case had a halogen, a precursor or a large ligand, or was on Mo or a silicide.", "Against 9 binding energies of H, O and small molecules on Ru, Rh and Ir, derived from measurements, the mean absolute error was 0.33 eV (29% of the mean size) in rev-vdW-DF2, 0.49 (43%) in r²SCAN+rVV10, 0.33 (29%) in optB88-vdW and 0.29 (25%) in RPBE. In rev-vdW-DF2, all of them were too strong. RPBE's error is mostly that of NH₃ and two alkanes, which it binds too weakly or not at all. In rev-vdW-DF2, 7 differences between them of over 0.2 eV (0.61 on average) were 25% off, and 100% had the right sign. So rev-vdW-DF2 missed our pass mark (0.2 eV and 25%, with differences under 50% off and 85% right in sign). Trends between faces are barely tested. No measured case had a halogen, a precursor or a large ligand, or was on Mo or a compound."], "this_network": {"fragments": 98, "steps": {"with a saddle": 154, "with no saddle on their lowest proposed path": 3, "with an estimated top": 4, "dropped, since a fragment of theirs falls apart by itself": 1}, "layers": 23}, "how_steps_are_given": "Each functional's list is the reaction energy and the barrier (electronic, in eV), and log10 of the rate constant per second at 200, 300 and 400 °C. All are for the bare face, and count from reactants that lie apart, so crowding changes them. A rate is the constant times each reactant's coverage, and a landing's is for one site at its dose's pressure. The bonds and the prefactor are rev-vdW-DF2's, and the prefactor goes with the electronic barrier at 300 °C. The lists of fastest steps rank only scissions, chosen transfers and desorption, and not additions or most other reverse steps, which may be faster.", "cycle": {"simulation": "rev-vdW-DF2's at 375 °C", "outcome": "unlimited growth, off the film's composition, with solid Si3N4 favoured", "its last cycle's balance for each Ru atom, to two figures, without traces but with side reactions, which an endless supply of gas can make huge": "Ru(Me-amd)2(CO)2(g) + 3 SiH3Cl(g) → 0.5 Ru2Si3(s) + 1.8 CH3NCCH2(g) + 1.5 SiCl2(g) + 0.37 C2H2(g) + 1.8 HCN(g) + 2 CO(g) + 7.6 H2(g) + 0.2 N2(g)", "route": "One closed route along that cycle's net flows, for one unit of Ru2Si3. Others run beside it, so its net reaction needn't be the balance.", "net": {"reaction": "2 Ru(Me-amd)2(CO)2(g) + 6 SiH3Cl(g) → Ru2Si3(s) + 4 CH3NCCH2(g) + 3 SiCl2(g) + 4 HCN(g) + 4 CO(g) + 15 H2(g)", "electronic energy, and free energy at 200, 300 and 400 °C with each gas at 1 bar, in eV": {"rev-vdW-DF2": [18.32, 1.34, -1.64, -4.65], "r²SCAN+rVV10": [20.87, 3.9, 0.91, -2.1], "optB88-vdW": [18.51, 1.54, -1.45, -4.46], "RPBE": [15.54, -1.44, -4.43, -7.43]}, "agreement": "The functionals disagree on the sign at 300 °C, where they differ by up to 5.34 eV, or 253% of its mean size.", "by_other_methods": {"about": "Enthalpy at 298 K, partly from measurement. The gases and the solid's free atoms are in each method, in Gaussians, with rev-vdW-DF2's vibrations. The atoms condense by their elements' measured enthalpies of sublimation (CRC Handbook, 2000), and a compound forms from its elements in rev-vdW-DF2. It has no spin–orbit coupling, whose lowering of a heavy atom would put deposition further downhill. No rate or simulation uses it. Against the tabulated enthalpies of 12 reductions of gaseous halides and oxides by H₂, the mean absolute error was 0.46 eV (20% of the mean size) in ωB97M-V, 0.55 (23%) in ωB97M(2) and 0.35 (15%) in CCSD(T). So ωB97M-V missed our pass mark (0.5 eV and 15%). On the 26 reactions by which the slabs' methods were checked, the mean absolute error was 0.72 eV (21% of the mean size) in ωB97M-V, 0.85 (25%) in ωB97M(2) and 0.32 (9.4%) in CCSD(T). On the 3 that burn ligands, the mean absolute error was 1.68 eV (2.7% of the mean size) in ωB97M-V, 1.68 (2.7%) in ωB97M(2) and 0.32 (2.1%) in CCSD(T) (on the 1 that gave a value). No scored case had Rh or Ir.", "enthalpy_at_25_°C_eV": {"CCSD(T)": 14.71, "ωB97M-V": 14.31, "ωB97M(2)": 15.87}}}, "doses": [{"dose": "Ru(Me-amd)2(CO)2", "sum": "2 Ru(Me-amd)2(CO)2(g) + 3 Si* → Ru2Si3(s) + 4 CH3NCCH2(g) + 4 HCN(g) + 4 CO(g) + 6 H2(g)", "steps": [{"step": "Ru(Me-amd)2(CO)2(g) → Ru(Me-amd)2(CO)2*", "times": "2", "rev-vdW-DF2": [-1.29, 0.0, 3.6, 3.6, 3.6], "r²SCAN+rVV10": [-1.52, 0.0, 3.6, 3.6, 3.6], "optB88-vdW": [-1.38, 0.0, 3.6, 3.6, 3.6], "RPBE": [1.22, 1.22, -19.2, -16.7, -15.0]}, {"step": "Ru(Me-amd)2(CO)2* → Ru(Me-amd)2(CO)* + CO*", "times": "2", "rev-vdW-DF2": [-2.53, 0.02, 12.3, 12.3, 12.4], "r²SCAN+rVV10": [-2.69, 0.01, 12.5, 12.5, 12.5], "optB88-vdW": [-2.39, 0.02, 12.3, 12.3, 12.4], "RPBE": [-1.85, 0.07, 11.8, 12.0, 12.0], "bonds_at_the_saddle": "Ru–C 2.35 Å", "log10_prefactor": 12.5}, {"step": "Ru(Me-amd)2(CO)* → Ru(Me-amd)(CO)* + Me-amd*", "times": "2", "rev-vdW-DF2": [-0.18, 0.62, 6.6, 7.8, 8.6], "r²SCAN+rVV10": [-0.27, 0.65, 6.2, 7.4, 8.3], "optB88-vdW": [-0.16, 0.55, 7.3, 8.3, 9.0], "RPBE": [-0.59, 0.52, 7.6, 8.6, 9.3], "bonds_at_the_saddle": "Ru–N 2.94 Å", "log10_prefactor": 13.2}, {"step": "Ru(Me-amd)(CO)* → Ru(CO)* + Me-amd*", "times": "2", "rev-vdW-DF2": [0.68, 0.83, 3.8, 5.3, 6.4], "r²SCAN+rVV10": [0.72, 0.93, 2.8, 4.5, 5.7], "optB88-vdW": [0.67, 0.79, 4.3, 5.7, 6.8], "RPBE": [0.41, 0.76, 4.6, 6.0, 7.0], "bonds_at_the_saddle": "Ru–N 3.05 Å", "log10_prefactor": 12.6}, {"step": "Me-amd* → CH3NC(CH3)NCH2* + H*", "times": "4", "rev-vdW-DF2": [0.39, 1.06, 3.1, 4.9, 6.1], "r²SCAN+rVV10": [0.54, 1.07, 3.0, 4.8, 6.1], "optB88-vdW": [0.35, 1.13, 2.4, 4.3, 5.6], "RPBE": [0.47, 1.17, 1.9, 3.9, 5.3], "bonds_at_the_saddle": "C–H 1.58 Å", "log10_prefactor": 14.2}, {"step": "CH3NC(CH3)NCH2* → CH3NC(CH3)NCH* + H*", "times": "4", "rev-vdW-DF2": [0.46, 0.76, 6.3, 7.5, 8.3], "r²SCAN+rVV10": [0.39, 0.68, 7.1, 8.2, 8.9], "optB88-vdW": [0.63, 0.94, 4.3, 5.9, 7.0], "RPBE": [0.71, 1.01, 3.6, 5.3, 6.5], "bonds_at_the_saddle": "C–H 1.61 Å", "log10_prefactor": 14.2}, {"step": "CH3NC(CH3)NCH* → CH3NC(CH3)N* + CH*", "times": "4", "rev-vdW-DF2": [0.14, 0.95, 3.2, 4.9, 6.1], "r²SCAN+rVV10": [0.04, 0.93, 3.5, 5.1, 6.3], "optB88-vdW": [0.11, 0.92, 3.5, 5.2, 6.4], "RPBE": [0.3, 1.06, 2.1, 4.0, 5.4], "bonds_at_the_saddle": "C–N 1.92 Å", "log10_prefactor": 13.3}, {"step": "CH3NC(CH3)N* → CH3CNCH3* + N*", "times": "4", "rev-vdW-DF2": [0.21, 0.54, 6.7, 7.6, 8.3], "r²SCAN+rVV10": [0.32, 0.67, 5.3, 6.5, 7.3], "optB88-vdW": [0.2, 0.45, 7.7, 8.5, 9.0], "RPBE": [0.23, 0.55, 6.6, 7.5, 8.2], "bonds_at_the_saddle": "C–N 1.94 Å", "log10_prefactor": 12.4}, {"step": "CH3CNCH3* → CH3NCCH2* + H*", "times": "4", "rev-vdW-DF2": [0.5, 0.92, 2.6, 4.0, 5.1], "r²SCAN+rVV10": [0.36, 0.85, 3.3, 4.6, 5.6], "optB88-vdW": [0.55, 1.0, 1.7, 3.3, 4.5], "RPBE": [0.92, 1.35, -2.0, 0.3, 1.9], "bonds_at_the_saddle": "C–H 1.65 Å", "log10_prefactor": 12.1}, {"step": "CH3NCCH2* → CH3NCCH2(g)", "times": "4", "rev-vdW-DF2": [1.86, 1.86, 0.3, 3.6, 5.9], "r²SCAN+rVV10": [2.09, 2.09, -2.1, 1.6, 4.2], "optB88-vdW": [1.8, 1.8, 0.9, 4.1, 6.3], "RPBE": [0.51, 0.51, 13.0, 13.1, 13.1], "log10_prefactor": 20.0}, {"step": "Ru(CO)* → Ru* + CO*", "times": "2", "rev-vdW-DF2": [0.25, 0.47, 7.4, 8.2, 8.8], "r²SCAN+rVV10": [0.13, 0.52, 6.9, 7.8, 8.5], "optB88-vdW": [0.26, 0.52, 6.9, 7.8, 8.5], "RPBE": [0.28, 0.7, 5.0, 6.3, 7.1], "bonds_at_the_saddle": "Ru–C 2.37 Å", "log10_prefactor": 12.4}, {"step": "CO* → CO(g)", "times": "4", "rev-vdW-DF2": [1.77, 1.77, -2.3, 0.8, 3.0], "r²SCAN+rVV10": [1.87, 1.87, -3.4, -0.1, 2.2], "optB88-vdW": [1.72, 1.72, -1.7, 1.3, 3.4], "RPBE": [1.4, 1.4, 1.7, 4.1, 5.7], "log10_prefactor": 16.4}, {"step": "CH* + N* → HCN*", "times": "4", "rev-vdW-DF2": [0.09, 1.3, -0.7, 1.7, 3.5], "r²SCAN+rVV10": [0.17, 1.36, -1.2, 1.3, 3.1], "optB88-vdW": [0.05, 1.31, -0.7, 1.7, 3.4], "RPBE": [-0.42, 1.2, 0.4, 2.6, 4.2], "bonds_at_the_saddle": "C–N 1.95 Å", "log10_prefactor": 13.2}, {"step": "HCN* → HCN(g)", "times": "4", "rev-vdW-DF2": [0.84, 0.84, 7.1, 8.5, 9.5], "r²SCAN+rVV10": [0.9, 0.9, 6.5, 8.0, 9.0], "optB88-vdW": [0.82, 0.82, 7.4, 8.7, 9.7], "RPBE": [0.35, 0.35, 12.4, 12.8, 13.1], "log10_prefactor": 15.9}, {"step": "2 H* → H2*", "times": "6", "rev-vdW-DF2": [0.1, 0.2, 10.9, 11.2, 11.5], "r²SCAN+rVV10": [0.07, 0.17, 11.2, 11.5, 11.7], "optB88-vdW": [0.12, 0.24, 10.4, 10.8, 11.2], "RPBE": [0.05, 0.16, 11.3, 11.6, 11.8], "bonds_at_the_saddle": "H–H 1.32 Å", "log10_prefactor": 12.9}, {"step": "H2* → H2(g)", "times": "6", "rev-vdW-DF2": [0.35, 0.35, 11.5, 12.1, 12.4], "r²SCAN+rVV10": [0.48, 0.48, 10.1, 10.9, 11.4], "optB88-vdW": [0.26, 0.26, 12.5, 12.8, 13.1], "RPBE": [0.13, 0.13, 13.0, 13.1, 13.1], "log10_prefactor": 15.1}, {"step": "Ru* → Ru(s)", "times": "2", "reaction_energy_eV": {"rev-vdW-DF2": -1.86, "r²SCAN+rVV10": -1.65, "optB88-vdW": -1.77, "RPBE": -1.63}}, {"step": "2/3 Ru(s) + Si* → 1/3 Ru2Si3(s)", "times": "3", "reaction_energy_eV": {"rev-vdW-DF2": -1.12, "r²SCAN+rVV10": -1.31, "optB88-vdW": -1.09, "RPBE": -1.26}}]}, {"dose": "SiH3Cl", "sum": "6 SiH3Cl(g) → 3 SiCl2(g) + 9 H2(g) + 3 Si*", "steps": [{"step": "SiH3Cl(g) → SiH3Cl*", "times": "6", "rev-vdW-DF2": [-1.68, 0.0, 5.0, 5.0, 4.9], "r²SCAN+rVV10": [-1.9, 0.0, 5.0, 5.0, 4.9], "optB88-vdW": [-1.5, 0.0, 5.0, 5.0, 4.9], "RPBE": [-0.93, 0.0, 5.0, 5.0, 4.9]}, {"step": "SiH3Cl* → SiH2Cl* + H*, with no saddle by assumption", "times": "6", "note": "Many starts of SiH3Cl* fell apart as they relaxed on the learned potential PET-MAD, so the simulation lets it split and rejoin with no saddle, beside any path that has one. DFT didn't test that.", "reaction_energy_eV": {"rev-vdW-DF2": -0.01, "r²SCAN+rVV10": 0.03, "optB88-vdW": -0.04, "RPBE": 0.01}}, {"step": "SiH2Cl* → SiHCl* + H*", "times": "6", "rev-vdW-DF2": [0.22, 0.52, 8.7, 9.6, 10.2], "r²SCAN+rVV10": [0.29, 0.63, 7.5, 8.6, 9.4], "optB88-vdW": [0.22, 0.55, 8.4, 9.3, 10.0], "RPBE": [0.25, 0.58, 8.0, 9.1, 9.8], "bonds_at_the_saddle": "Si–H 3.51 Å", "log10_prefactor": 14.2}, {"step": "SiHCl* → SiCl* + H*", "times": "6", "rev-vdW-DF2": [0.0, 10.5, 11.0, 11.3], "r²SCAN+rVV10": [-0.04, 10.4, 10.9, 11.3], "optB88-vdW": [0.09, 0.44, 9.3, 10.0, 10.5], "RPBE": [0.02, 0.37, 10.0, 10.6, 11.0], "bonds_at_the_saddle": "Si–H 3.38 Å", "log10_prefactor": 13.9}, {"step": "SiCl* → Cl* + Si*", "times": "3", "rev-vdW-DF2": [0.71, 0.82, 3.9, 5.4, 6.5], "r²SCAN+rVV10": [0.86, 0.99, 2.1, 4.0, 5.2], "optB88-vdW": [0.72, 0.79, 4.2, 5.7, 6.7], "RPBE": [1.0, 1.05, 1.4, 3.4, 4.7], "bonds_at_the_saddle": "Si–Cl 2.49 Å", "log10_prefactor": 12.6}, {"step": "SiCl* + Cl* → SiCl2*", "times": "3", "rev-vdW-DF2": [-0.42, 0.13, 10.8, 11.0, 11.2], "r²SCAN+rVV10": [-0.42, 0.17, 10.4, 10.7, 10.9], "optB88-vdW": [-0.49, 0.09, 11.2, 11.4, 11.5], "RPBE": [-0.52, 0.13, 10.8, 11.0, 11.2], "bonds_at_the_saddle": "Si–Cl 2.58 Å", "log10_prefactor": 12.2}, {"step": "SiCl2* → SiCl2(g)", "times": "3", "rev-vdW-DF2": [2.54, 2.54, -9.3, -4.8, -1.6], "r²SCAN+rVV10": [2.88, 2.88, -12.9, -7.7, -4.1], "optB88-vdW": [2.48, 2.48, -8.6, -4.2, -1.1], "RPBE": [1.82, 1.82, -1.5, 1.6, 3.8], "log10_prefactor": 17.6}, {"step": "2 H* → H2*", "times": "9", "values": "as above"}, {"step": "H2* → H2(g)", "times": "9", "values": "as above"}]}]}, "competing_reactions": {"fastest_steps_of_each_reactant_and_ligand": {"Ru(Me-amd)2(CO)2*": [{"step": "Ru(Me-amd)2(CO)2* → Ru(Me-amd)2(CO)* + CO*", "values": "as above"}, {"step": "Ru(Me-amd)2(CO)2* → Ru(Me-amd)2(CO)2(g)", "rev-vdW-DF2": [1.29, 1.29, 9.1, 11.3, 12.9], "r²SCAN+rVV10": [1.52, 1.52, 6.7, 9.4, 11.2], "optB88-vdW": [1.38, 1.38, 8.1, 10.6, 12.2], "RPBE": [-1.22, 0.0, 13.0, 13.1, 13.1], "log10_prefactor": 22.7}, {"step": "Ru(Me-amd)2(CO)2* → Ru(Me-amd)(CO)2* + Me-amd*", "note": "Its top isn't a converged saddle, but is held where a learned potential's was.", "rev-vdW-DF2": [-2.64, 0.37, 8.1, 8.8, 9.3], "r²SCAN+rVV10": [-2.81, 0.31, 8.8, 9.3, 9.7], "optB88-vdW": [-2.46, 0.44, 7.4, 8.2, 8.8], "RPBE": [-2.26, 0.69, 4.7, 6.0, 6.9], "log10_prefactor": 12.0}], "SiH3Cl*": [{"step": "SiH3Cl* → SiH2Cl* + H*, with no saddle by assumption", "values": "as above"}, {"step": "SiH3Cl* → SiH2Cl* + H*", "rev-vdW-DF2": [-0.01, 10.4, 10.9, 11.3], "r²SCAN+rVV10": [0.03, 0.42, 9.4, 10.1, 10.7], "optB88-vdW": [-0.04, 10.4, 10.9, 11.3], "RPBE": [0.01, 0.38, 9.9, 10.5, 11.0], "bonds_at_the_saddle": "Si–H 3.26 Å", "log10_prefactor": 13.9}, {"step": "SiH3Cl* → SiH3* + Cl*", "rev-vdW-DF2": [0.34, 0.8, 4.7, 6.1, 7.1], "r²SCAN+rVV10": [0.43, 0.87, 3.9, 5.5, 6.6], "optB88-vdW": [0.29, 0.83, 4.3, 5.8, 6.9], "RPBE": [0.48, 1.01, 2.4, 4.2, 5.5], "bonds_at_the_saddle": "Si–Cl 2.86 Å", "log10_prefactor": 13.1}, {"step": "SiH3Cl* → SiH3Cl(g)", "rev-vdW-DF2": [1.68, 1.68, -1.1, 1.9, 4.0], "r²SCAN+rVV10": [1.9, 1.9, -3.4, 0.0, 2.4], "optB88-vdW": [1.5, 1.5, 0.9, 3.6, 5.4], "RPBE": [0.93, 0.93, 6.9, 8.5, 9.7], "log10_prefactor": 16.7}], "Me-amd*": [{"step": "Me-amd* → CH3NC(CH3)NCH2* + H*", "values": "as above"}, {"step": "Me-amd* → CH3CNCH3* + CH3N*", "rev-vdW-DF2": [-0.03, 1.31, -0.7, 1.6, 3.2], "r²SCAN+rVV10": [0.03, 1.29, -0.5, 1.8, 3.4], "optB88-vdW": [-0.03, 1.33, -0.9, 1.4, 3.1], "RPBE": [0.13, 1.72, -5.1, -2.0, 0.1], "bonds_at_the_saddle": "C–N 2.16 Å", "log10_prefactor": 13.1}], "CO*": [{"step": "CO* → CO(g)", "values": "as above"}, {"step": "CO* → C* + O*", "rev-vdW-DF2": [0.97, 2.82, -17.4, -12.3, -8.6], "r²SCAN+rVV10": [0.8, 2.87, -17.9, -12.6, -9.0], "optB88-vdW": [0.95, 2.78, -16.9, -11.9, -8.3], "RPBE": [1.68, 3.33, -22.9, -16.8, -12.5], "bonds_at_the_saddle": "C–O 1.84 Å", "log10_prefactor": 12.5}]}, "the_precursor_alone": {"about": "One dose and purge of the precursor on the clean face at 400 °C, in rev-vdW-DF2's simulation.", "gases_given_off_less_taken_up_per_nm2": {"H2(g)": 8.6, "CO(g)": 3.0, "HCN(g)": 1.9, "Ru(Me-amd)2(CO)2(g)": -1.5, "CH3NCCH2(g)": 1.4, "C2H2(g)": 0.39, "CH3CHNCH3(g)": 0.032}, "left_on_each_nm2": {"N*": 2.6, "C2*": 2.5}, "one_of_its_routes": "3 RuSi(s) + Ru(Me-amd)2(CO)2(g) → Ru4Si3(s) + 2 CH3NCCH2(g) + 2 CO(g) + 4 H2(g) + C2* + 2 N*", "steps": [{"step": "Ru(Me-amd)2(CO)2(g) → Ru(Me-amd)2(CO)2*", "values": "as above"}, {"step": "Ru(Me-amd)2(CO)2* → Ru(Me-amd)2(CO)* + CO*", "values": "as above"}, {"step": "Ru(Me-amd)2(CO)* → Ru(Me-amd)(CO)* + Me-amd*", "values": "as above"}, {"step": "Ru(Me-amd)(CO)* → Ru(CO)* + Me-amd*", "values": "as above"}, {"step": "Me-amd* → CH3NC(CH3)NCH2* + H*", "times": "2", "values": "as above"}, {"step": "CH3NC(CH3)NCH2* → CH3NC(CH3)NCH* + H*", "times": "2", "values": "as above"}, {"step": "CH3NC(CH3)NCH* → CH3NC(CH3)N* + CH*", "times": "2", "values": "as above"}, {"step": "CH3NC(CH3)N* → CH3CNCH3* + N*", "times": "2", "values": "as above"}, {"step": "CH3CNCH3* → CH3NCCH2* + H*", "times": "2", "values": "as above"}, {"step": "CH3NCCH2* → CH3NCCH2(g)", "times": "2", "values": "as above"}, {"step": "Ru(CO)* → Ru* + CO*", "values": "as above"}, {"step": "CO* → CO(g)", "times": "2", "values": "as above"}, {"step": "CH* → C* + H*", "times": "2", "rev-vdW-DF2": [0.42, 1.08, 3.0, 4.8, 6.1], "r²SCAN+rVV10": [0.34, 1.17, 2.0, 4.0, 5.4], "optB88-vdW": [0.44, 1.0, 3.9, 5.5, 6.7], "RPBE": [0.61, 1.19, 1.8, 3.8, 5.2], "bonds_at_the_saddle": "C–H 1.75 Å", "log10_prefactor": 14.3}, {"step": "2 C* → C2*", "note": "Its top isn't a converged saddle, but is held where a learned potential's was.", "rev-vdW-DF2": [-0.04, 0.5, 2.7, 4.3], "r²SCAN+rVV10": [0.17, 1.46, -2.1, 0.6, 2.5], "optB88-vdW": [-0.14, 1.2, 0.7, 2.9, 4.4], "RPBE": [-0.55, 1.02, 2.6, 4.4, 5.7], "log10_prefactor": 13.4}, {"step": "2 H* → H2*", "times": "4", "values": "as above"}, {"step": "H2* → H2(g)", "times": "4", "values": "as above"}, {"step": "Ru* → Ru(s)", "values": "as above"}, {"step": "4 RuSi(s) → Ru4Si3(s) + Si*", "times": "3/4", "reaction_energy_eV": {"rev-vdW-DF2": 1.35, "r²SCAN+rVV10": 1.62, "optB88-vdW": 1.16, "RPBE": 1.5}}, {"step": "4/3 Ru(s) + Si* → 1/3 Ru4Si3(s)", "times": "3/4", "reaction_energy_eV": {"rev-vdW-DF2": -1.29, "r²SCAN+rVV10": -1.57, "RPBE": -1.47}}]}, "by_thermodynamics": {"about": "Each reactant's most favourable overall reaction by itself or with the film, whatever its rate, among the calculated solids and this network's gases, by rev-vdW-DF2's free energy at 300 °C.", "Ru(Me-amd)2(CO)2": {"reaction": "4 RuSi(s) + Ru(Me-amd)2(CO)2(g) → Si3N4(s) + SiO2(s) + 5 Ru(s) + 11/2 C(s) + 9/2 CH4(g)", "electronic energy, and free energy at 200, 300 and 400 °C with each gas at 1 bar, in eV": {"rev-vdW-DF2": [-11.86, -13.18, -13.38, -13.58], "r²SCAN+rVV10": [-12.8, -14.13, -14.33, -14.52], "optB88-vdW": [-13.08, -14.4, -14.61, -14.8], "RPBE": [-9.38, -10.7, -10.91, -11.1]}, "agreement": "The functionals agree on the sign at 300 °C, where they differ by up to 3.70 eV, or 28% of its mean size."}, "SiH3Cl": {"reaction": "3/2 RuSi(s) + SiH3Cl(g) → 3/4 Ru2Si3(s) + 1/4 SiCl4(g) + 3/2 H2(g)", "electronic energy, and free energy at 200, 300 and 400 °C with each gas at 1 bar, in eV": {"rev-vdW-DF2": [-0.65, -0.96, -1.01, -1.07], "r²SCAN+rVV10": [-0.55, -0.85, -0.91, -0.97], "optB88-vdW": [-0.64, -0.95, -1.0, -1.06], "RPBE": [-0.43, -0.73, -0.79, -0.85]}, "agreement": "The functionals agree on the sign at 300 °C, where they differ by up to 0.22 eV, or 24% of its mean size."}}, "decomposition_in_the_gas": {"method": "Single points in Gaussian bases in our DFT code, on PBE0-D3(BJ) structures, for the single steps that a search with the learned potential OrbMol-v2 found likeliest. Saddles have transition-state theory's rates, and bonds that break without one a ceiling, from rejoining at every collision. The rates are for 10 Pa of the vapour in 100 Pa of N2, and are forward ones alone, so less is lost where the products rejoin. Surfaces, chains and routes of several steps aren't counted, and can be far faster. Against 5 measured rates of silanes' and aluminium alkyls' eliminations at high pressure, the rates were off by a mean factor of 18.1 in ωB97M-V, 19.8 in PBE0-D3(BJ) and 86.0 in r²SCAN-D4. As free-energy barriers, in ωB97M-V, 8 differences between them of over 0.2 eV (0.68 on average) were 29% off, and 100% had the right sign. So ωB97M-V missed our pass mark (tenfold, with differences under 50% off and 85% right in sign). No transition metal's rate was checked, nor the slowing at low pressure. These rates aren't in the simulation.", "Ru(Me-amd)2(CO)2": {"fastest_at_400_°C": "Ru(Me-amd)2(CO)2 → Ru(Me-amd)2(CO) + CO", "log10 of a ceiling on the calculated channels' forward rate per second at 200, 300 and 400 °C": {"ωB97M-V": [0.5, 3.6, 5.7], "PBE0-D3(BJ)": [-1.7, 1.6, 4.0], "r²SCAN-D4": [-1.7, 2.1, 3.8], "ωB97M(2)": [-1.5, 2.0, 4.4], "CCSD(T)": [-0.5, 2.7, 5.0]}}, "SiH3Cl": {"fastest_at_400_°C": "SiH3Cl → SiHCl + H2", "log10 of the calculated channels' forward rate per second at 200, 300 and 400 °C": {"ωB97M-V": [-16.1, -11.2, -7.7], "PBE0-D3(BJ)": [-14.9, -10.2, -6.9], "r²SCAN-D4": [-14.4, -9.8, -6.6], "ωB97M(2)": [-17.2, -12.1, -8.5], "CCSD(T)": [-16.5, -11.5, -8.0]}}}}, "simulated_growth": {"about": "Simulated every 25 °C. Growth is the metal's atoms a nm² in the last cycle, and counts from 0.15. It's unlimited, as in chemical vapour deposition, if it's over 30 or if a dose of the precursor by itself still deposits over a quarter as much after 200 to 1,900 s of it, on the shared steps, which lack any traps or routes that this cycle's add. That deposit may then still be changing, by tenfold or more. What one reactant deposits otherwise is named at about that share, and etching is a net loss of the metal. Such rates assume an endless supply of gas. Self-limited growth needn't be saturated, since the cycle may clear the residues that stop a reactant by itself. A window is where growth is self-limited, the metal's share of the deposit is within 9 at.% of the film's, the precursor doesn't go on depositing with its residues, and no foreign solid is named. One is named only if it's favoured at the end of every dose (in unlimited growth, of the precursor's), among the elements and the incomplete set of compounds, nearly all binary, that were calculated. The face also has to hold over one atom a nm² of each of its foreign elements, even if only in whole ligands, so a solid may be favoured within a window too. Of several, the one that gains most for each of its atoms is named, though another may be more stable. All four functionals put every checked deposition from a halide, a carbonyl or RuO4 too far uphill, by about half of its enthalpy's mean size, so a lack of growth, or etching, may be false even where they agree.", "doubt": "Any metal from the precursor by itself grows at this compound face's rates, though it would soon cover the face, so such growth may be false. The precursor's carbon has no sink in the model's main runs, so any that stays shuts the face, and limits the growth by assumption. A lack of deposition by the precursor alone, or a window's upper end, is therefore no sign that it's stable. In the other limit, if its carbon can also become graphite with no barrier, which may be too easy, the precursor alone first goes on depositing at 425 °C in rev-vdW-DF2. Only bare C atoms and chains become graphite, so any other fragments can jam the face, and delay that by over 100 K. Growth counts as self-limited at 450 °C in r²SCAN+rVV10, though it's unlimited at a lower temperature. Only thresholds tell the two apart, so it may still rise in step with the dose. Near or below the simulated amounts of N* and SiCl*, DFT's layers rebuild the face or react, so their saturation is unsure, and a real face may go on reacting.", "rev-vdW-DF2": {"outcomes": {"50 to 275 °C": "no growth of RuSi, with solid C favoured", "300 to 350 °C": "no growth of RuSi, with solid Si3N4 favoured", "375 to 425 °C": "unlimited growth, off the film's composition, with solid Si3N4 favoured", "450 °C": "unlimited growth, off the film's composition, with solid Si3N4 favoured; the precursor by itself deposits more if its residues can form RuC (which is unstable to its elements at 300 °C, and so stands for an impure film)", "475 to 575 °C": "unlimited growth, off the film's composition, with solid C favoured; the precursor by itself deposits more if its residues can form RuC (which is unstable to its elements at 300 °C, and so stands for an impure film)", "600 to 650 °C": "unlimited growth, off the film's composition, with solid C favoured"}, "°C": [100, 150, 200, 250, 300, 350, 400], "Ru in a cycle": [0, 0, 0, 0.0083, 0.02, 0.075, 0.7], "Si in a cycle": [0, 0, 0, 0, 0.029, 0.11, 1.1], "Ru from the precursor alone, with no sink for its carbon": [0.02, 0.0058, 0, 0.0084, 0.015, 0.029, 0.21], "Ru from the precursor alone, if its residues can form solids, and its carbon graphite, with no barrier": [0.02, 0.0059, 0.008, 0, 0, 0.012, 0.11], "still_changing_in_the_last_cycle": "300 to 350 °C", "earlier_cycles_that_did_grow_where_the_last_doesn't,_if_ten_or_more": {"350 °C": 16}, "C left in broken ligands by its first dose": [4.6, 7.1, 4.8, 5.2, 5.4, 5.3, 5.1], "at_350_°C_where_the_cycles_give_no_growth": {"left_on_each_nm2": {"Si*": 14, "N*": 7.2, "C2*": 0.41, "SiCl*": 0.2}, "most_limiting_step": "CH* + N* → HCN*, in the dose and purge of Ru(Me-amd)2(CO)2. Its barrier on the bare face is 1.30 eV. Made ten times faster both ways, it raises the growth a few cycles later from 0.074 to 0.85, the most of 35 tried that pile up no residue. Over the last 20 of 200 more cycles the mean growth is 0.66 with that haste, and 0.072 without."}}, "r²SCAN+rVV10": {"outcomes": {"50 to 275 °C": "no growth of RuSi, with solid C favoured", "300 to 400 °C": "no growth of RuSi, with solid Si3N4 favoured", "425 °C": "unlimited growth, off the film's composition, with solid Si3N4 favoured", "450 °C": "self-limited growth, off the film's composition, with solid Si3N4 favoured", "475 to 525 °C": "unlimited growth, off the film's composition, with solid C favoured", "550 to 650 °C": "unlimited growth, off the film's composition, with solid C favoured; the precursor by itself deposits more if its residues can form RuC (which is unstable to its elements at 300 °C, and so stands for an impure film)"}, "°C": [100, 150, 200, 250, 300, 350, 400], "Ru in a cycle": [0.0064, 0, 0, 0.0086, 0.0098, 0.0085, 0.086], "Si in a cycle": [0, 0, 0, 0, 0, 0.0059, 0.13], "Ru from the precursor alone, with no sink for its carbon": [0, 0, 0, 0.0079, 0.018, 0.013, 0.022], "Ru from the precursor alone, if its residues can form solids, and its carbon graphite, with no barrier": [0, 0, 0, 0.017, 0, 0, 0.011], "still_changing_in_the_last_cycle": "300 to 325 °C", "earlier_cycles_that_did_grow_where_the_last_doesn't,_if_ten_or_more": {"350 °C": 11, "375 °C": 15, "400 °C": 22}, "C left in broken ligands by its first dose": [4.5, 6.8, 6.5, 4.8, 5.1, 5.0, 4.5], "at_400_°C_where_the_cycles_give_no_growth": {"left_on_each_nm2": {"Si*": 14, "N*": 7.6, "SiCl*": 0.26, "C2*": 0.052}, "most_limiting_step": "CH* + N* → HCN*, in the dose and purge of Ru(Me-amd)2(CO)2. Its barrier on the bare face is 1.36 eV. Made ten times faster both ways, it raises the growth a few cycles later from 0.086 to 0.45, the most of 33 tried that pile up no residue. Over the last 20 of 200 more cycles the mean growth is 1.6 with that haste, and 0.086 without."}}, "optB88-vdW": {"outcomes": {"50 to 225 °C": "no growth of RuSi, with solid C favoured", "250 to 375 °C": "no growth of RuSi, with solid Si3N4 favoured", "400 to 500 °C": "unlimited growth, off the film's composition, with solid Si3N4 favoured", "525 to 600 °C": "unlimited growth, off the film's composition, with solid C favoured", "625 to 650 °C": "unlimited growth, off the film's composition, with solid C favoured; a dose converts or removes nearly all of the main solid within reach, so the amounts may depend on that assumed depth"}, "°C": [100, 150, 200, 250, 300, 350, 400], "Ru in a cycle": [0, 0, 0.0066, 0.018, 0.013, 0.042, 0.31], "Si in a cycle": [0, 0, 0, 0.062, 0.019, 0.063, 0.47], "Ru from the precursor alone, with no sink for its carbon": [0.027, 0.012, 0.013, 0.0098, 0.0059, 0.016, 0.097], "Ru from the precursor alone, if its residues can form solids, and its carbon graphite, with no barrier": [0.028, 0.018, 0.012, 0.011, 0.0064, 0, 0.076], "still_changing_in_the_last_cycle": "225 and 325 to 350 °C", "earlier_cycles_that_did_grow_where_the_last_doesn't,_if_ten_or_more": {"375 °C": 22}, "C left in broken ligands by its first dose": [4.6, 8.1, 5.0, 4.3, 4.3, 4.7, 4.8], "at_375_°C_where_the_cycles_give_no_growth": {"left_on_each_nm2": {"Si*": 14, "N*": 6.8, "C2*": 0.59}, "most_limiting_step": "CH* + N* → HCN*, in the dose and purge of SiH3Cl. Its barrier on the bare face is 1.31 eV. Made ten times faster both ways, it raises the growth a few cycles later from 0.12 to 1.1, the most of 33 tried that pile up no residue. Over the last 20 of 200 more cycles the mean growth is 1 with that haste, and 0.12 without."}}, "RPBE": {"outcomes": {"50 to 650 °C": "no growth of RuSi"}, "°C": [100, 150, 200, 250, 300, 350, 400], "Ru in a cycle": [0, 0, 0, 0, 0, 0, 0], "Si in a cycle": [0, 0, 0, 0, 0, 0, 0], "Ru from the precursor alone, with no sink for its carbon": [0, 0, 0, 0, 0, 0, 0], "Ru from the precursor alone, if its residues can form solids, and its carbon graphite, with no barrier": [0, 0, 0, 0, 0, 0, 0], "C left in broken ligands by its first dose": [0, 0, 0, 0, 0, 0, 0], "at_400_°C_where_the_cycles_give_no_growth": {"left_on_each_nm2": {"Si*": 14}}}, "rev-vdW-DF2, if every adsorbate crowds every other": {"50 to 75 °C": "no growth of RuSi", "100 to 300 °C": "no growth of RuSi, with solid Si3N4 favoured", "325 to 450 °C": "no growth of RuSi", "475 to 550 °C": "no growth of RuSi; the precursor by itself deposits more if its residues can form RuC (which is unstable to its elements at 300 °C, and so stands for an impure film)", "575 to 650 °C": "no growth of RuSi"}, "rev-vdW-DF2, if a metal atom can join or leave the film with one halogen, as at a kink": {"50 to 275 °C": "no growth of RuSi, with solid C favoured", "300 to 350 °C": "no growth of RuSi, with solid Si3N4 favoured", "375 to 425 °C": "unlimited growth, off the film's composition, with solid Si3N4 favoured", "450 °C": "unlimited growth, off the film's composition, with solid Si3N4 favoured; the precursor by itself deposits more if its residues can form RuC (which is unstable to its elements at 300 °C, and so stands for an impure film)", "475 to 575 °C": "unlimited growth, off the film's composition, with solid C favoured; the precursor by itself deposits more if its residues can form RuC (which is unstable to its elements at 300 °C, and so stands for an impure film)", "600 to 650 °C": "unlimited growth, off the film's composition, with solid C favoured"}}, "one_simulated_cycle": {"about": "Cycle 100 of rev-vdW-DF2's simulation at 375 °C, on each nm². Only the largest amounts are given.", "doses": [{"dose": "Ru(Me-amd)2(CO)2", "gases_given_off_less_taken_up": {"H2(g)": 0.93, "CO(g)": 0.5, "CH3NCCH2(g)": 0.46, "Ru(Me-amd)2(CO)2(g)": -0.25, "HCN(g)": 0.23, "C2H2(g)": 0.066, "N2(g)": 0.018}, "left_after_its_purge": {"Si*": 14, "N*": 6.2, "C2*": 0.74}, "change_in_solids": {"Ru2Si3(s)": 0.12}}, {"dose": "SiH3Cl", "gases_given_off_less_taken_up": {"H2(g)": 0.97, "SiH3Cl(g)": -0.74, "SiCl2(g)": 0.37, "HCN(g)": 0.22, "N2(g)": 0.031, "C2H2(g)": 0.026, "HCl(g)": 0.01}, "left_after_its_purge": {"Si*": 14, "N*": 5.9, "C2*": 0.6}, "change_in_solids": {}}]}, "simulated_window_up_to_400_°C": {"rev-vdW-DF2": "none", "r²SCAN+rVV10": "none", "optB88-vdW": "none", "RPBE": "none", "agreement": "No functional has one.", "rev-vdW-DF2, if every adsorbate crowds every other": "none", "rev-vdW-DF2, if a metal atom can join or leave the film with one halogen, as at a kink": "none"}}